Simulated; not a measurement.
{"formula": "InSb2Se", "space_group": "C2/m", "property": "lattice thermal conductivity", "of": {"temperature_K": 300}, "method": {"name": "harmonic phonons by finite displacements in r²SCAN+rVV10", "program": "Our DFT code for the forces and phonopy 4.13 for the interpolation, with our own scripts for the force constants and sums", "known_error": "In our tests of r²SCAN, 11 of 136 crystals with a measured structure had an imaginary mode, and in 7 crystals whose lowest mode was at 20i to 73i cm⁻¹, VASP's lay within 9 cm⁻¹ of it."}, "notes": ["The electrons are smeared by 0.15 eV, which weakens any anomaly that comes from the Fermi surface.", "In a metal an imaginary mode can depend on the functional: in our test on a compound without moments, one of about 70i cm⁻¹ in r²SCAN was a real 75 in PBEsol.", "The k-points can move a metal's low modes far: in our tests a denser mesh raised one by half in one metal, and made a large imaginary one real in another.", "Wavevectors q are in the reciprocal axes of the conventional cell.", "The values leave out spin–orbit coupling."], "caution": "The crystal's structure or ground state is in some doubt; see the notes after the results.", "values": {"conductivity_W_per_m_K": null}, "structure": {"cell": {"a": 14.189, "b": 4.156, "c": 9.958, "beta": 121.7}, "sites": [["In", "4i", 0.1272, 0, 0.3783], ["Sb", "4i", 0.1038, 0, 0.8518], ["Sb", "4i", 0.3851, 0, 0.9432], ["Se", "4i", 0.3334, 0, 0.4295]], "relaxed_in": "r²SCAN+rVV10", "starting_structure": "a calculated one from the Alexandria database"}, "ground_state": {"method": "r²SCAN+rVV10", "program": "our DFT code", "energy_above_hull_meV_per_atom": 63, "magnetic_order": "none"}, "notes_on_the_results": {"notes": ["No conductivity was calculated, since the Boltzmann equation needs every phonon to be real.", "There are imaginary modes at 1 of the 6 wavevectors that were calculated. The lowest calculated mode is 24i cm⁻¹ at q = (1, 0, 1/2). It has 39% of its kinetic energy on In, 31% on Sb and 30% on Se, and moves the atoms mostly along a. So the crystal, as calculated, would probably distort at 0 K, unless zero-point motion prevents it. Heat can make such a structure stable, which harmonic phonons can't show.", "The remaining notes are on the crystal's structure and ground state.", "The crystal's relaxation moved far from the starting structure.", "The crystal's relaxation began in space group P-1 with 8 atoms in the primitive cell, and ended within 0.03 Å of the higher symmetry of space group C2/m.", "The ground state's bands, in r²SCAN+rVV10, touch or overlap only slightly, and that functional can close a real gap."]}, "run_times": {"this_property": ["Our DFT code, r²SCAN+rVV10 single point, 90 runs: from 15 s (8 atoms, 384 k-points) to 2.4 min (16 atoms, 432 k-points) on 16 vCPUs, summing to 92 min.", "phonopy, phonon spectrum and thermal properties from given force constants (8 atoms): 2 s on 4 vCPUs (Intel Xeon).", "phonopy, phonon density of states from given force constants (8 atoms): 1 s on 4 vCPUs (Intel Xeon).", "Together these used 25 vCPU-hours."]}}